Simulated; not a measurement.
{"formula": "MoBr3", "space_group": "P6_3/mcm", "property": "phonon spectrum", "method": {"name": "harmonic phonons by finite displacements in r²SCAN+U+rVV10", "program": "The DFT code for the forces and phonopy 4.13 for the interpolation, with our own scripts for the force constants and sums", "known_error": "In our tests of r²SCAN on magnetic insulators, mostly with a U, the highest optical frequency at Γ, without any longitudinal shift, was typically 1% from the measured one and at worst 35% (17 crystals), and the entropy, which lacks the spins' part, up to 22% too low (4)."}, "notes": ["The force constants are from frozen waves at 6 distinct wavevectors, on a superlattice that is at least 13 Å across.", "The LO–TO splitting is from Born charges and ε∞ found by perturbation theory with PBEsol+U, on the crystal as relaxed in PBEsol+U, with a U of 4.38 eV on Mo, so the longitudinal modes and the highest frequency are less sure than the rest.", "The optical frequencies at Γ are without the shift of the longitudinal modes.", "The sums over the modes are given whether or not the crystal survives to each temperature, and leave out anharmonicity, thermal expansion and the spins' part.", "An instability between the calculated wavevectors could be missed, as could a weak one to a uniform strain.", "The Debye temperature is that of a Debye spectrum with the same mean frequency, and can lie far from the usual one, which rests on the sound waves.", "The dispersion's lines are in the reciprocal axes of the conventional cell, and run from Γ up to the wave that doubles the primitive cell. A point with * is interpolated, which is least sure for the lowest branches, and can make a real mode imaginary. At ζ = 0 the longitudinal modes have their shift for that direction.", "The remaining notes are on the crystal's structure and ground state.", "A real form can lie above another if it is made at high pressure or temperature. DFT can also misrank two forms, as r²SCAN puts rutile above anatase, and hcp Co above bcc.", "r²SCAN+U+rVV10 can choose the wrong magnetic order, or give one to a crystal that really has none."], "caution": "The crystal's structure or ground state is in some doubt; see the notes after the results.", "values": {"has_imaginary_modes": false, "highest_frequency_cm-1": 265, "optical_frequencies_at_gamma_cm-1": [51, 78, 78, 82, 86, 86, 103, 103, 120, 134, 134, 159, 179, 179, 189, 189, 198, 208, 251, 251, 259], "highest_longitudinal_frequency_at_gamma_cm-1": 261, "frequencies_at_zone_boundary_cm-1": {"M": [12, 31, 35, 44, 74, 83, 85, 87, 90, 96, 103, 120, 133, 134, 158, 178, 178, 189, 190, 197, 208, 253, 257, 265], "A": [35, 35, 35, 35, 69, 69, 83, 83, 102, 102, 102, 102, 152, 152, 152, 152, 182, 182, 230, 230, 230, 230, 254, 254], "L": [45, 45, 50, 50, 59, 59, 81, 81, 97, 97, 103, 103, 152, 152, 153, 153, 181, 181, 232, 232, 234, 234, 241, 241]}, "dispersion_cm-1": {"(ζ, 0, 0)": {"ζ = 0": [0, 0, 0, 51, 78, 78, 82, 86, 86, 103, 103, 120, 134, 134, 159, 179, 179, 189, 189, 198, 208, 251, 259, 261], "ζ = 1/8*": [4, 10, 17, 49, 77, 78, 83, 87, 87, 102, 103, 120, 134, 134, 159, 179, 179, 189, 189, 198, 208, 252, 258, 261], "ζ = 1/4*": [8, 19, 31, 44, 76, 80, 84, 87, 88, 100, 103, 120, 133, 134, 158, 178, 179, 189, 190, 197, 208, 253, 256, 263], "ζ = 3/8*": [11, 26, 39, 40, 75, 82, 85, 87, 89, 97, 103, 120, 133, 134, 158, 178, 178, 189, 190, 197, 208, 253, 256, 264], "ζ = 1/2": [12, 31, 35, 44, 74, 83, 85, 87, 90, 96, 103, 120, 133, 134, 158, 178, 178, 189, 190, 197, 208, 253, 257, 265]}, "(ζ, ζ, 0)": {"ζ = 0": [0, 0, 0, 51, 78, 78, 82, 86, 86, 103, 103, 120, 134, 134, 159, 179, 179, 189, 189, 198, 208, 251, 259, 261], "ζ = 1/6*": [9, 22, 34, 43, 75, 81, 84, 87, 88, 99, 103, 120, 133, 134, 158, 178, 179, 189, 190, 197, 208, 255, 255, 263], "ζ = 1/4*": [12, 31, 37, 41, 74, 84, 85, 88, 89, 98, 102, 120, 133, 133, 158, 178, 178, 190, 190, 196, 208, 253, 258, 263], "ζ = 1/3*": [12, 32, 39, 39, 73, 85, 85, 89, 89, 100, 100, 119, 133, 133, 158, 178, 178, 190, 190, 196, 208, 253, 261, 261], "ζ = 1/2": [12, 31, 35, 44, 74, 83, 85, 87, 90, 96, 103, 120, 133, 134, 158, 178, 178, 189, 190, 197, 208, 253, 257, 265]}, "(0, 0, ζ)": {"ζ = 0": [0, 0, 0, 51, 78, 78, 82, 86, 86, 103, 103, 120, 134, 134, 159, 179, 179, 189, 189, 198, 244, 251, 251, 259], "ζ = 1/8*": [5, 5, 23, 52, 71, 71, 81, 91, 91, 103, 103, 117, 136, 136, 162, 173, 173, 196, 196, 197, 245, 250, 250, 258], "ζ = 1/4": [12, 12, 45, 57, 60, 60, 79, 96, 96, 103, 103, 109, 140, 140, 166, 166, 167, 193, 207, 207, 246, 246, 248, 258], "ζ = 3/8*": [23, 23, 48, 48, 62, 65, 74, 98, 100, 100, 103, 103, 145, 145, 159, 159, 174, 188, 219, 219, 239, 239, 251, 256], "ζ = 1/2": [35, 35, 35, 35, 69, 69, 83, 83, 102, 102, 102, 102, 152, 152, 152, 152, 182, 182, 230, 230, 230, 230, 254, 254]}}, "density_of_states": {"bin_width_cm-1": 20, "percent_of_modes": [2, 7, 10, 10, 13, 9, 4, 7, 9, 7, 5, 6, 10, 1]}, "mean_frequency_cm-1": 134, "mean_frequency_by_element_cm-1": {"Mo": 175, "Br": 121}, "debye_temperature_of_the_mean_frequency_K": 258, "widest_gap_cm-1": 13, "branch_groups": [{"branches": 12, "range_cm-1": [0, 120], "kinetic_energy_percent": {"Br": 84, "Mo": 16}}, {"branches": 12, "range_cm-1": [133, 265], "kinetic_energy_percent": {"Br": 66, "Mo": 34}}], "zero_point_energy_meV_per_atom": 25.0, "vibrational_free_energy_meV_per_atom": {"50 K": 24, "100 K": 17, "200 K": -9, "298 K": -46, "600 K": -204, "1000 K": -472}, "vibrational_entropy_J_per_K_mol_atoms": {"50 K": 7.4, "100 K": 17.3, "200 K": 31.6, "298 K": 40.9, "600 K": 58.0, "1000 K": 70.6}, "isochoric_heat_capacity_J_per_K_mol_atoms": {"50 K": 10.5, "100 K": 18.0, "200 K": 22.7, "298 K": 23.9, "600 K": 24.7, "1000 K": 24.8}, "isochoric_specific_heat_at_298_K_J_per_g_K": 0.284, "mean_on_site_force_constant_N_per_m": {"Mo": 209, "Br": 88}, "rms_displacement_along_one_axis_at_298_K_Å": {"Mo": 0.139, "Br": 0.16}, "rms_displacement_along_one_axis_at_0_K_Å": {"Mo": 0.042, "Br": 0.051}, "rms_displacement_by_axis_at_298_K_Å": {"Mo": {"c": 0.145, "perpendicular to c": 0.135}, "Br": {"c": 0.165, "perpendicular to c": 0.158}}}, "measured": ["Measured on MoBr3 (phase not stated): heat capacity 105.4 J/(mol K) (298 K).", "Measured on MoBr3 (phase not stated): standard entropy 43.8 J/(K·mol of atoms) (298 K).", "Measured on MoBr3 (phase not stated): standard entropy 175 J/(mol K) (298 K)."], "structure": {"cell": {"a": 6.558, "c": 6.422}, "sites": [["Mo", "2b", 0, 0, 0], ["Br", "6g", 0.3158, 0, 0.25]], "relaxed_in": "r²SCAN+U+rVV10 (U = 2.7 eV on Mo)", "starting_structure": "a measured one from the Crystallography Open Database"}, "ground_state": {"method": "r²SCAN+U+rVV10", "program": "dft", "energy_above_hull_meV_per_atom": 31, "magnetic_order": "antiferromagnetic"}, "notes_on_the_results": {"notes": ["The zone's boundary is listed only where a wave doubles the cell. The softest mode there has 71% of its kinetic energy on Br and 29% on Mo, and moves the atoms mostly along c.", "The forces are those of its calculated antiferromagnetic order at 0 K.", "The remaining notes are on the crystal's structure and ground state.", "The crystal's relaxation began in space group Pmmn with 16 atoms in the primitive cell, and ended within 0.03 Å of the higher symmetry of space group P6_3/mcm.", "The crystal lies 31 meV per atom above another structure of this formula, one built by analogy with a form of CrBr₃, in space group R-3.", "A U works against bonds between atoms of Mo or W, and favours moments in their place. In this crystal, atoms of Mo or W have moments, and their polyhedra share edges or faces. Not all such neighbours really bond. But if these do, their moments, their couplings and the gap may be false, and a form with shorter bonds may be more stable.", "The gap in r²SCAN+U+rVV10 may be too narrow, but a U on Mo or W can also open a gap in a crystal that is really a metal."]}, "run_times": {"this_property": ["r²SCAN+U+rVV10 single point (8 atoms, 128 k-points, spin-polarised): 18 s on 4 vCPUs (AMD EPYC).", "r²SCAN+U+rVV10 single point, 21 runs (spin-polarised): from 15 s (8 atoms, 128 k-points) to 95 s (32 atoms, 32 k-points) on 16 vCPUs, summing to 13 min.", "PBEsol+U single point, 2 runs (spin-polarised): 17 s (16 atoms, 18 k-points) and 17 s (8 atoms, 144 k-points) on 4 vCPUs (AMD EPYC).", "PBEsol+U relaxation, 2 runs (16 atoms, spin-polarised): 15 s (18 k-points, 7 steps) and 17 s (72 k-points, 2 steps) on 16 vCPUs (AMD EPYC).", "PBEsol+U single point with band energies (8 atoms, 144 k-points, bands at 79 k-points, spin-polarised): 11 s on 16 vCPUs (AMD EPYC).", "PBEsol+U single point with band energies, 3 runs (8 atoms, 144 k-points, spin-polarised): from 17 s (bands at 12 k-points) to 19 s (bands at 22 k-points) on 4 vCPUs (AMD EPYC), summing to 55 s.", "PBEsol+U DFPT permittivity and Born charges with their ground state (8 atoms, 36 k-points, further k-points of its own for the field's response, spin-polarised): 26 s on 16 vCPUs (AMD EPYC).", "phonopy, phonon spectrum and thermal properties from given force constants (8 atoms): 2 s on 4 vCPUs (AMD EPYC).", "phonopy, phonon density of states from given force constants (8 atoms): 2 s on 4 vCPUs (AMD EPYC).", "phonopy, phonon dispersion from given force constants (8 atoms): 1 s on 4 vCPUs (AMD EPYC).", "Together these used 3.9 vCPU-hours."]}}